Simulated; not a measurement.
{"formula": "KNpPuBr6", "space_group": "P-31c", "property": "relaxed structure and formation energy", "method": {"name": "r²SCAN+U (U = 1 eV on Np and 1 eV on Pu)", "program": "dft", "known_error": "On 18 oxides and halides of Np and Pu in our tests, each left out of the fit of its elements' energies, it missed measured formation enthalpies by 0.04 eV per atom on average, but, partly against estimated enthalpies, it put some halides 0.05 to 0.27 too low."}, "notes": ["A learned potential took the relaxation's first steps, and DFT finished it. No distortion of lower symmetry was looked for, except any that an order of spins or orbitals brings, so the crystal may be unstable against one.", "The values with spin–orbit coupling rest on a further run, with no atom moved and the spins started along c. All the others leave it out.", "The hull is built from a list of measured and predicted phases of these elements, in the same method. Most of those were relaxed by a learned potential and then loosely by DFT, which in a few left the potential's cell as it was.", "The energies of the metals with a U, and of O₂, F₂ and Cl₂, each have a shift that is fitted to measured formation enthalpies.", "In our tests on halides, partly against estimated enthalpies, the method favoured trivalent Np too much, by up to 0.25 eV per atom, which bears on the energy above the hull.", "The density takes Pu's mass number as 244.", "The formation energy is relative to bcc K, Np's fitted energy, Pu's fitted energy and solid Br₂.", "Our list of phases has no other structure of this formula, so none was compared.", "The moments on neptunium and plutonium are the spins alone, without the orbital moment, which opposes the spin and is usually as large or larger. The real moments on neptunium and plutonium, and their order, may be quite different, or they may vanish. With five 5f electrons plutonium's real moment is about 1 μB at most, and with six it is zero, so a larger spin here doesn't mean a larger real moment.", "Neptunium and plutonium have no stable isotopes, so this crystal is radioactive.", "The formation energy isn't corrected for spin–orbit coupling.", "In our tests on NpO₂ and PuO₂, the gap in r²SCAN+U was 0.9 to 1.4 eV too narrow (against the measured gaps in McCleskey et al., J. Appl. Phys. 113, 013515, 2013).", "With spin–orbit coupling a gap in r²SCAN+U is usually too narrow, so it needn't be nearer the real one than the gap without.", "r²SCAN+U can choose the wrong magnetic order, or give one to a crystal that really has none."], "caution": "Some of these results are doubtful; see the notes after them.", "structure": {"cell": {"a": 7.65, "c": 14.003}, "sites": [["K", "2b", 0, 0, 0], ["Np", "2c", "1/3", "2/3", 0.25], ["Pu", "2d", "2/3", "1/3", 0.25], ["Br", "12i", 0.0095, 0.3678, 0.1299]], "relaxed_in": "r²SCAN+U (U = 1 eV on Np and 1 eV on Pu)", "before_relaxation": {"source": "a calculated one from the Alexandria database", "space_group": "P-31c", "cell": {"a": 7.57, "c": 14.494}, "sites": [["K", "2b", 0, 0, 0], ["Np", "2c", "1/3", "2/3", 0.25], ["Pu", "2d", "2/3", "1/3", 0.25], ["Br", "12i", 0.0028, 0.3663, 0.1342]]}}, "values": {"formation_energy_eV_per_atom": -1.947, "energy_above_hull_meV_per_atom": 20, "band_gap_eV": 0.61, "gap_is_direct": true, "least_direct_gap_eV": 0.61, "density_g_per_cm3": 4.68, "volume_Å3_per_atom": 39.43, "magnetic_order": "ferromagnetic", "kind_of_order_is_decided_in_this_method": false, "net_moment_μB_per_formula_unit": 10.0, "band_gap_with_spin_orbit_eV": 0.47, "dimensions_of_bonding": 3, "is_polar": false, "nearest_neighbours_Å": {"Np–Br": 2.92, "Pu–Br": 3.01, "K–Br": 3.32}, "neighbours": {"K": "6 Br at 3.32 Å [KBr₆ octahedron]", "Np": "6 Br at 2.92 Å [NpBr₆ octahedron, angles 85 to 95°]", "Pu": "6 Br at 3.01 Å [PuBr₆ octahedron, angles 82 to 95°]", "Br": "1 Np at 2.92 Å, 1 Pu at 3.01 Å and 1 K at 3.32 Å"}, "lowest_mixture_of_other_formulas": [{"formula": "K2NpBr5", "space_group": "Pnma", "share_of_atoms": 0.444, "formation_energy_eV_per_atom": -2.023, "structure_is_by_analogy": true}, {"formula": "Pu3Br7", "space_group": "P6_3mc", "share_of_atoms": 0.37, "formation_energy_eV_per_atom": -1.959, "structure_is_from": "Alexandria"}, {"formula": "NpBr3", "space_group": "P6_3/m", "share_of_atoms": 0.173, "formation_energy_eV_per_atom": -1.975, "structure_is_from": "the Materials Project"}, {"formula": "Np", "share_of_atoms": 0.012}], "energy_above_that_mixture_meV_per_atom": 20}, "notes_on_the_results": {"notes": ["Through its 6 Br, Np shares edges with 3 Pu. Through its 6 Br, Pu shares edges with 3 Np. That count leaves out K.", "The lowest calculated mixture of competing phases rests on the fitted energy of Np, with which that metal's compounds can be off by 1 eV for each of its atoms. Alloys and other metal-rich compounds of Np are left out in r²SCAN+U, and one of them might lower the mixture.", "The magnetic order is undecided, since the lowest states are too close to rank with confidence.", "Occupations of the f shells' natural orbitals, out of 1 for each spin, with U = 1 eV on Np and 1 eV on Pu: Np, majority 1.00 × 4, 0.06 × 2, 0.02 and minority 0.03 × 3, 0.01 × 3, 0.00; Pu, majority 0.99 × 3, 0.98, 0.95 × 2, 0.03 and minority 0.02, 0.01 × 5, 0.00. These 5f orbitals are found without spin–orbit coupling, which would mix them, so the real states are combinations of them.", "The electrons with a U may settle in several states, and this is the lowest that a search found in this cell.", "The band gap is direct, at M. Both edges of the gap belong to the majority spin.", "Spin–orbit coupling changes the gap by at most a third, and on average narrows the direct gaps by under a third of the least one, so the bands are taken not to be inverted by it."]}, "run_times": {"relaxation_and_ground_state": ["The learned potential PET-OMat, first guess at the structure, which DFT may not use (18 atoms): 9 s on 4 vCPUs (AMD EPYC).", "r²SCAN+U single point, 13 runs (18 atoms, spin-polarised): from 30 s (12 k-points, light settings) to 34 min (18 k-points) on 4 vCPUs (Intel Xeon), summing to 92 min.", "r²SCAN+U single point, 9 runs (spin-polarised): from 35 s to 2.6 min (both of those: 36 atoms, 16 k-points, light settings) on 16 vCPUs (Intel Xeon), summing to 14 min.", "r²SCAN+U search for the lowest filling of the orbitals, 2 runs (18 atoms, 4 k-points, spin-polarised, light settings): 47 to 70 s each on 4 vCPUs (Intel Xeon).", "r²SCAN+U relaxation, 3 runs (18 atoms, spin-polarised): from 83 s (75 k-points, 2 steps) to 3.2 min (32 k-points, 10 steps) on 16 vCPUs (Intel Xeon), summing to 7.4 min.", "r²SCAN+U single point with band energies, 3 runs (18 atoms, spin-polarised): from 53 s (32 k-points, bands at 13 k-points) to 97 s (75 k-points, bands at 39 k-points) on 16 vCPUs (Intel Xeon), summing to 3.7 min.", "r²SCAN+U+SOC single point with band energies, 2 runs (18 atoms, 32 k-points): 12 min (bands at 13 k-points) and 29 min (with a search for the band edges over many further k-points) on 16 vCPUs (Intel Xeon).", "Together these used 24 vCPU-hours."]}}